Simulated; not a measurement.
{"formula": "Sr4CoFeO8", "space_group": "Cmmm", "property": "refractive index and optical absorption", "method": {"name": "r²SCAN+U by independent particles, moved to HSE06's gap, without excitons, local fields, phonons or spin–orbit coupling", "program": "dft", "known_error": "We have no test on magnets, and in our tests on 54 other crystals with direct gaps over 1.2 eV, it missed the refractive index measured below the gap by 3% on average."}, "notes": ["HSE06 can hold up moments and open a false gap in a compound that is really a metal, as many with one d electron or a mixed valence are.", "The onsets share the error of HSE06's gap. In our tests on 44 magnetic insulators of 3d metals, HSE06 missed the measured gap, mostly an edge of absorption, by 0.7 eV on average, and was usually too wide.", "Coordinates of k are in the reciprocal axes of the conventional cell.", "The remaining notes are on the crystal's structure and ground state.", "In our tests on oxides, the gap in r²SCAN with a U missed measured ones by 0.5 eV on average, and was about as often too wide as too narrow.", "r²SCAN+U can choose the wrong magnetic order, or give one to a crystal that really has none."], "caution": "Some of these results are doubtful; see the notes after them.", "values": {"refractive_index_at_long_wavelengths": 2.84, "electronic_permittivity": 8.08, "refractive_index_at_589_nm": 1.82, "refractive_index_at_589_nm_by_polarisation": {"along a": 1.68, "along b": 2.79, "along c": 1.67}, "birefringence_at_long_wavelengths": 0.537, "birefringence_at_589_nm": 1.12, "abbe_number": null, "onset_of_direct_absorption_at_1_per_μm_eV": 1.41, "onset_above_band_gap_eV": 0.12, "onset_of_direct_absorption_at_10_per_μm_eV": 1.57, "direct_absorption_at_589_nm_per_μm": 27, "efficiency_of_an_ideal_solar_cell_0.5_μm_thick_by_direct_absorption_percent": 29.7}, "structure": {"cell": {"a": 5.471, "b": 12.305, "c": 5.47}, "sites": [["Sr", "4i", 0, 0.3587, 0], ["Sr", "4j", 0, 0.1412, 0.5], ["Co", "2a", 0, 0, 0], ["Fe", "2c", 0.5, 0, 0.5], ["O", "4i", 0, 0.1548, 0], ["O", "4j", 0, 0.343, 0.5], ["O", "8o", 0.2583, 0, 0.2583]], "relaxed_in": "r²SCAN+U (U = 2.3 eV on Co and 2.5 eV on Fe)", "starting_structure": "a guess, made by putting other elements into another crystal's structure, and relaxing or resizing it with learned potentials"}, "ground_state": {"method": "r²SCAN+U", "program": "dft", "energy_above_hull_meV_per_atom": 0, "magnetic_order": "ferromagnetic", "kind_of_order_is_decided_in_this_method": false}, "notes_on_the_results": {"notes": ["Every transition is moved up by 0.74 eV, which makes the least direct gap 1.37 eV, as in HSE06. The band gap in HSE06 is 1.30 eV, and without phonons nothing is absorbed between the two.", "The transition across r²SCAN+U's least direct gap, at the zone-boundary point k = (0, 1, 0.5), is allowed: its Kane energy 2|p|²/m is 1.02 eV, as a mean over polarisations (3.1 along a, 0.00 along b and 0.00 along c).", "Some polarisation reaches 1 per μm at 1.37 eV, and at 1.56 eV all of them do, a spread of 0.19 eV. By axis, it is first reached at 1.37 eV along a, 1.56 eV along b and 1.51 eV along c.", "Up to 8 eV, the mean ε₂, smoothed by 0.1 eV, has peaks of 17 at 1.7 eV, 8.4 at 3.3 eV, 3.5 at 4.4 eV and 2.2 at 6.8 eV.", "Light of 589 nm lies above the direct gap, so the index there is the real part of a complex one, which we haven't tested and which can change fast with the wavelength. The mean index rises by 0.0901 from 656 to 486 nm, for an Abbe number of 9.1, which doesn't count, since the crystal absorbs at or near those wavelengths.", "Sunlight (AM1.5G) offers 35.9 mA/cm² above the band gap of 1.30 eV, of which a film 500 nm thick on a mirror, with no reflection at its front, absorbs 32.3 by direct transitions. With only the radiative loss of a perfect absorber with that gap, a film's efficiency would be 29.7%. That is as uncertain as the absorption near the edge.", "The shift exceeds the gap that it corrects, so the strength of the absorption near the edge is uncertain. Where that absorption is strong, the index is uncertain too, even at long wavelengths. In a magnet one shift for all transitions is crude, and those within an ion's own shell, which colour many such crystals, are missing.", "The remaining notes are on the crystal's structure and ground state.", "The magnetic order is undecided, since the lowest states are too close to rank with confidence.", "The gap depends on the order: in r²SCAN+U and on the same k-points, another state, with opposed spins and no net moment, has a gap that is 0.31 eV wider."]}, "run_times": {"this_property": ["HSE06 single point with band energies, with its SCF unconverged, 2 runs (14 atoms, 36 k-points, bands at 7 k-points, spin-polarised): 52 to 88 s each on 16 vCPUs (AMD EPYC).", "PBEsol+U single point, 2 runs (14 atoms, 3×3×3 k-mesh, spin-polarised): 7 to 9 s each on 4 vCPUs (AMD EPYC).", "PBEsol+U search for the lowest filling of the orbitals (14 atoms, 3×3×3 k-mesh, spin-polarised, light settings): 56 s on 4 vCPUs (AMD EPYC).", "HSE06 single point with band energies (14 atoms, 36 k-points, bands at 7 k-points, spin-polarised): 37 s on 16 vCPUs (AMD EPYC).", "r²SCAN+U single point with independent-particle optics (14 atoms, 200 k-points, 100-point k-mesh for the optics, 135 bands, k·p interpolation between the k-points, spin-polarised): 45 s on 16 vCPUs (AMD EPYC).", "r²SCAN+U single point with independent-particle optics (14 atoms, 200 k-points, 1 k-point for the optics, 49 empty bands, spin-polarised): 28 s on 16 vCPUs (AMD EPYC).", "Together these used 71 vCPU-minutes."]}}